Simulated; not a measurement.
{"formula": "BaSr2Al6", "space_group": "P6/mmm", "property": "plasma frequency and Fermi velocity", "method": {"name": "r²SCAN", "program": "The DFT code and BoltzTraP2 26.3.1", "known_error": "In our tests on 28 metals, its plasma frequencies missed the measured ones by 13% in the median and were mostly too high, most of all in the magnets Fe and FeSn, at 1.7 and 2.6 times the measured."}, "notes": ["BoltzTraP2 interpolated the bands from 84 irreducible k-points. The sums over the Fermi surface are at 300 K, without spin–orbit coupling. The plasma frequency is Drude's, unscreened. All electrons are taken to have one mean free path λ, which isn't calculated. Correlations that make electrons heavier are left out."], "values": {"plasma_frequency_eV": 2.64, "rms_fermi_velocity_1e5_m_per_s": 3.98, "resistivity_times_mean_free_path_1e-16_ohm_m2": 30.8, "lowest_plasma_frequency_eV": 2.04, "highest_plasma_frequency_eV": 2.89, "resistivity_times_mean_free_path_along_best_axis_1e-16_ohm_m2": 25.4, "resistivity_times_mean_free_path_along_worst_axis_1e-16_ohm_m2": 53.4}, "structure": {"cell": {"a": 7.83, "c": 4.994}, "sites": [["Ba", "1a", 0, 0, 0], ["Sr", "2c", "1/3", "2/3", 0], ["Al", "6k", 0.3357, 0, 0.5]], "relaxed_in": "r²SCAN", "starting_structure": "a calculated one from the Alexandria database"}, "ground_state": {"method": "r²SCAN", "program": "dft", "energy_above_hull_meV_per_atom": 37, "magnetic_order": "none"}, "notes_on_the_results": {"notes": ["The plasma frequency is 2.89 eV in the ab plane and 2.04 along c, with a root mean square of 2.64. On their own k-mesh, these sums have 0.49 states per eV and atom at the Fermi level.", "The resistivity times λ is 25.4 × 10⁻¹⁶ Ω m² in the ab plane and 53.4 along c, with a harmonic mean of 30.8."]}, "run_times": {"this_property": ["r²SCAN single point with band energies (9 atoms, 200 k-points, bands at 42 k-points): 13 s on 4 vCPUs (AMD EPYC).", "r²SCAN single point with band energies, 2 runs (9 atoms, 200 k-points): 7 s (bands at 84 k-points) and 14 s (bands at 320 k-points) on 16 vCPUs (AMD EPYC).", "BoltzTraP2, band interpolation and Boltzmann transport, 2 runs (9 atoms, 6 bands): 3 s (84 irreducible k-points) and 4 s (42 irreducible k-points) on 4 vCPUs (AMD EPYC).", "Together these used 6.9 vCPU-minutes."]}}